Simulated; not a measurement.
{"formula": "LaScPd4", "space_group": "Cmcm", "property": "electric field gradients and quadrupole couplings", "method": {"name": "r²SCAN", "program": "our DFT code", "known_error": "In our tests on 74 crystals, 83 quadrupole couplings of various elements lay typically 10% from the measured ones, and within 25% four times in five, though small ones can be far off."}, "notes": ["The gradients are for atoms at rest. Vzz is the tensor's principal value of largest size. A coupling is the size of eQVzz/h, for the isotope's tabulated quadrupole moment Q (Stone, IAEA, INDC(NDS)-0833, 2021). A site's number counts its element's sites in the structure's order."], "caution": "Some of these results are doubtful; see the notes after them.", "values": {"sites": {"La": {"Vzz_1e21_V_per_m2": -12.7, "asymmetry": 0.4, "isotope": "139La", "quadrupole_coupling_size_MHz": 63.3, "highest_NQR_line_MHz": 13.3}, "Sc": {"Vzz_1e21_V_per_m2": -0.57, "asymmetry": 0.97, "isotope": "45Sc", "quadrupole_coupling_size_MHz": 3.03, "highest_NQR_line_MHz": 0.582}, "Pd1": {"Vzz_1e21_V_per_m2": -7.24, "asymmetry": 0.19, "isotope": "105Pd", "quadrupole_coupling_size_MHz": 115, "highest_NQR_line_MHz": 34.4}, "Pd2": {"Vzz_1e21_V_per_m2": -10.1, "asymmetry": 0.37, "isotope": "105Pd", "quadrupole_coupling_size_MHz": 161, "highest_NQR_line_MHz": 47.2}, "Pd3": {"Vzz_1e21_V_per_m2": -11.3, "asymmetry": 0.41, "isotope": "105Pd", "quadrupole_coupling_size_MHz": 181, "highest_NQR_line_MHz": 52.6}}}, "structure": {"cell": {"a": 4.128, "b": 19.819, "c": 5.605}, "sites": [["La", "4c", 0, 0.2835, 0.25], ["Sc", "4c", 0, 0.5712, 0.25], ["Pd", "4a", 0, 0, 0], ["Pd", "4c", 0, 0.4324, 0.25], ["Pd", "8f", 0, 0.1406, 0.0021]], "relaxed_in": "r²SCAN", "starting_structure": "a calculated one from the Alexandria database"}, "ground_state": {"method": "r²SCAN", "program": "our DFT code", "energy_above_hull_meV_per_atom": 61, "magnetic_order": "none"}, "notes_on_the_results": {"notes": ["The gradient at Pd1, Pd2 and Pd3 is what is left of large parts that cancel. In our repeats of gradients over 0.3 × 10²¹ V/m² that passed our other checks, our DFT code's and VASP's sizes differed by over a quarter at 3 of 36 sites of Pd and 12 of 55 of Pt.", "At La, Pd1, Pd2 and Pd3, a coarser mesh of k-points may change the gradient by up to a quarter, or by 0.04 × 10²¹ V/m² where it is small.", "Where the asymmetry is near 1, Vzz's sign and axis say little."]}, "run_times": {"this_property": ["Our DFT code, r²SCAN single point with electric field gradients, 2 runs (12 atoms): 11 s (400 k-points) and 40 s (972 k-points) on 16 vCPUs."]}}